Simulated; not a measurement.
{"formula": "RbKGa2H8", "space_group": "R-3", "property": "effective masses", "method": {"name": "r²SCAN without spin–orbit coupling or phonons, as the bare bands' conductivity masses, averaged over each edge's carriers at 300 K", "program": "The DFT code and BoltzTraP2 26.3.1", "known_error": "We have no test on bands as narrow as its holes', whose masses depend strongly on the functional, and whose real carriers often hop as small polarons, while in our tests the electrons' masses of 12 semiconductors were 8% off HSE06's."}, "notes": ["A carrier's mass is the harmonic mean over directions.", "The distance to the next band is the least at one k-point, among the states within 0.1 eV of the edge.", "Spin–orbit coupling splits a degenerate valence top, and can make the holes' density-of-states mass lighter.", "Coordinates of k are in the reciprocal axes of the conventional cell.", "The remaining notes are on the crystal's structure and ground state.", "The gap in r²SCAN is typically 20 to 30% too narrow, by our tests."], "values": {"electron_mass_mₑ": 0.7, "electron_masses_by_direction_mₑ": {"in the ab plane": 0.72, "along c": 0.67}, "electron_density_of_states_mass_mₑ": 2.4, "effective_density_of_conduction_states_at_300_K_per_cm3": 9.2e+19, "conduction_bottom_at": "zone-boundary point k = (0, 0.5, 1)", "distance_to_the_next_conduction_band_eV": 0.7, "hole_mass_mₑ": 4.0, "hole_masses_by_direction_mₑ": {"in the ab plane": 3.3, "along c": 6.9}, "hole_density_of_states_mass_mₑ": 9.7, "effective_density_of_valence_states_at_300_K_per_cm3": 7.5e+20, "valence_top_at": "Γ", "distance_to_the_next_valence_band_eV": 0.0}, "structure": {"cell": {"a": 5.371, "c": 23.997}, "sites": [["Rb", "3a", 0, 0, 0], ["K", "3b", 0, 0, 0.5], ["Ga", "6c", 0, 0, 0.252], ["H", "6c", 0, 0, 0.3182], ["H", "18f", 0.021, 0.4446, 0.4363]], "relaxed_in": "r²SCAN", "starting_structure": "a calculated one from the Alexandria database"}, "ground_state": {"method": "r²SCAN", "program": "dft", "energy_above_hull_meV_per_atom": 13, "magnetic_order": "none"}, "notes_on_the_results": {"notes": ["Two bands meet at the valence top, to within 5 meV."]}, "run_times": {"this_property": ["r²SCAN single point with band energies, 2 runs (12 atoms, 49 k-points): 10 s (bands at 14 k-points) and 14 s (bands at 46 k-points) on 4 vCPUs (Intel Xeon).", "r²SCAN single point with band energies, 4 runs (12 atoms, 49 k-points): from 4 s (bands at 293 k-points) to 22 s (bands at 320 k-points) on 16 vCPUs, summing to 51 s.", "BoltzTraP2, band interpolation and Boltzmann transport (12 atoms, 7 bands, 575 irreducible k-points): 27 s on 4 vCPUs (AMD EPYC).", "Together these used 17 vCPU-minutes."]}}